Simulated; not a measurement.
{"formula": "ZnV2O4", "space_group": "I4_1/a", "property": "Raman spectrum", "method": {"name": "harmonic modes at Γ, from force constants by displacements in r²SCAN+U", "program": "The DFT code, with our own scripts for the modes and their symmetries", "known_error": "In our tests on 11 magnets with a gap, ten of them with a U, half of 62 measured Raman lines were met within 1.2%, and nine in ten within 3.8%."}, "notes": ["The magnetic order has less symmetry than the atoms, and the modes are averaged over its domains, so any splitting that it causes is left out.", "Scattering by magnons is left out.", "The remaining notes are on the crystal's structure and ground state.", "In our tests on oxides, the gap in r²SCAN with a U missed measured ones by 0.5 eV on average, and was about as often too wide as too narrow.", "r²SCAN+U can choose the wrong magnetic order, or give one to a crystal that really has none.", "With a U, an order of the d orbitals can distort a crystal far more than it really does."], "values": {"lines_allowed_by_symmetry": 11, "strongest_line_cm-1": null, "strongest_line_percent_of_area": null, "strongest_line_efficiency_1e-9_per_cm_per_sr": null, "total_efficiency_1e-9_per_cm_per_sr": null, "lines": [{"frequency_cm-1": 182, "symmetry": "Bg", "kinetic_energy_and_motion": "Zn 96%"}, {"frequency_cm-1": 182, "symmetry": "Eg", "kinetic_energy_and_motion": "Zn 96%"}, {"frequency_cm-1": 354, "symmetry": "Eg", "kinetic_energy_and_motion": "O 100%; stretches V–O"}, {"frequency_cm-1": 362, "symmetry": "Ag", "kinetic_energy_and_motion": "O 100%; stretches V–O"}, {"frequency_cm-1": 410, "symmetry": "Bg", "kinetic_energy_and_motion": "O 100%; stretches V–O"}, {"frequency_cm-1": 417, "symmetry": "Ag", "kinetic_energy_and_motion": "O 100%; stretches V–O"}, {"frequency_cm-1": 483, "symmetry": "Eg", "kinetic_energy_and_motion": "O 97%"}, {"frequency_cm-1": 486, "symmetry": "Bg", "kinetic_energy_and_motion": "O 97%"}, {"frequency_cm-1": 568, "symmetry": "Bg", "kinetic_energy_and_motion": "O 99%; stretches V–O"}, {"frequency_cm-1": 593, "symmetry": "Eg", "kinetic_energy_and_motion": "O 99%"}, {"frequency_cm-1": 679, "symmetry": "Ag", "kinetic_energy_and_motion": "O 100%; stretches Zn–O and V–O"}], "optical_modes_by_where_symmetry_allows_them": {"Raman": "3Ag + 4Bg + 4Eg", "infrared": "6Au + 6Eu", "neither Raman nor infrared": "6Bu"}}, "structure": {"origin_choice": 2, "cell": {"a": 5.976, "c": 8.332}, "sites": [["Zn", "4a", 0, 0.25, 0.125], ["V", "8d", 0, 0, 0.5], ["O", "16f", 0.0077, 0.0194, 0.7397]], "relaxed_in": "r²SCAN+U (U = 1 eV on V)", "starting_structure": "a measured one from the Crystallography Open Database"}, "ground_state": {"method": "r²SCAN+U", "program": "dft", "energy_above_hull_meV_per_atom": 0, "magnetic_order": "antiferromagnetic"}, "notes_on_the_results": {"notes": ["The lines' areas aren't calculated. The DFT code gives a magnet's only in a GGA, and in PBEsol without a U this one has no gap, or almost none.", "A separate calculation of its harmonic spectrum, by frozen waves, found no imaginary mode at its own wavevectors.", "The remaining notes are on the crystal's structure and ground state.", "The crystal's relaxation began in space group Fd-3m with 14 atoms in the primitive cell, and didn't keep that symmetry."]}, "run_times": {"this_property": ["r²SCAN+U finite-difference Γ-point phonons with their ground state (28 atoms, 64 k-points, spin-polarised): 44 min on 16 vCPUs (AMD EPYC).", "PBEsol single point (28 atoms, 36 k-points, spin-polarised): 19 s on 4 vCPUs (AMD EPYC).", "Together these used 12 vCPU-hours."]}}